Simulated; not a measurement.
{"formula": "Nb3VW4", "space_group": "P4/mmm", "property": "optical response and colour of a metal", "method": {"name": "r²SCAN", "program": "dft", "known_error": "In our tests on 21 metals, its reflectance near 633 nm missed the measured one by 4 percentage points in the median, but by 19 to 28 in copper, TiN and AuAl₂, and in an earlier test by 38 in VN."}, "notes": ["The spectrum is that of independent particles, without local fields or spin–orbit coupling. The free electrons' damping isn't calculated, but taken as 0.1 eV. The transitions between bands are smeared by 0.1 eV, and their lifetimes, which would smooth peaks and dips, are left out.", "A reflectance is a flat surface's at normal incidence, and the colour is that of its mirror reflection in daylight. They and ε are means over polarisations. The film is free-standing and has that mean ε, and the sunlight is AM1.5G. The sphere is far smaller than the wavelength, and a value for a range is a mean over photon energy.", "The lowest plasmon is taken as the first energy at which ε₁ rises through zero with an ε₂ under 2, or under 5 if that zero is sharp. The strongest peak of energy loss can lie far higher. Over 8 eV ε₁ often grazes zero, so the plasmon can be many eV wide, and another zero could have counted. Its energy hasn't been tested against measurement."], "structure": {"cell": {"a": 3.191, "c": 12.749}, "sites": [["Nb", "1a", 0, 0, 0], ["Nb", "2g", 0, 0, 0.2547], ["V", "1b", 0, 0, 0.5], ["W", "2h", 0.5, 0.5, 0.1279], ["W", "2h", 0.5, 0.5, 0.3829]], "relaxed_in": "r²SCAN", "starting_structure": "a calculated one from the Alexandria database"}, "values": {"unscreened_plasma_energy_of_free_electrons_eV": 7.57, "least_unscreened_plasma_energy_over_polarisations_eV": 6.82, "polarisation_of_plasmon_and_onset": "across c", "lowest_plasmon_eV": 14.56, "interband_onset_eV": null, "reflectance_percent": {"450 nm": 55, "550 nm": 56, "633 nm": 58, "650 nm": 60}, "permittivity_at_633_nm": {"ε1": -3.5, "ε2": 22}, "interband_ε2": {"0.5 eV": 49, "0.75 eV": 29, "1 eV": 26, "1.25 eV": 25, "1.5 eV": 26, "2 eV": 21, "3 eV": 19, "5 eV": 24}, "plasmonic_quality_−ε1/ε2_at_633_nm": 0.16, "colour_CIELAB": {"L*": 80, "a*": 1, "b*": 1, "C*": 1}, "sunlight_absorbed_by_an_opaque_piece_percent": 33, "daylight_through_a_10_nm_film_percent": 19, "width_of_hyperbolic_range_eV": 0.0, "absorption_of_a_small_sphere_in_water_um2_per_um3": {"400 to 700 nm": 12, "700 to 1350 nm": 4.2}, "mean_interband_ε2_from_800_to_2500_nm": 28}, "ground_state": {"method": "r²SCAN", "program": "dft", "energy_above_hull_meV_per_atom": 49, "magnetic_order": "none"}, "notes_on_the_results": {"notes": ["The free electrons' plasma energy is 7.57 eV (7.9 across c and 6.8 along c). The plasmon is given for light polarised across c, where the crystal conducts best. That polarisation's ε₁ first rises through zero at 3.64 eV, but with an ε₂ of 15 that is too damped to count as a plasmon. The lowest zero that is sharp, or has little loss, is the plasmon at 14.56 eV.", "Up to 8 eV, the mean ε₂ of the transitions between bands has a local peak of 25 at 4.9 eV. For light polarised across c, the ε₂ of the transitions between bands is already over 1 at 0.3 eV, the lowest energy that is looked at, so no onset is given. A clear window, in which it stays under 1 just above the plasmon, is looked for only where the plasmon lies under 5 eV.", "Between 0.5 and 5 eV, a small sphere of it in water absorbs with its most prominent peak at 4.00 eV, where its cross-section for each volume is 26 μm² per μm³ and ε is 1.8 + 14i. The sphere's plasmon needs ε₁ near −3.5 and a small ε₂.", "From 2.97 eV to 3.29 eV, ε₁ is negative for one polarisation and positive for another, and that is the widest of several such stretches. But to count as hyperbolic it has to be larger in size than ε₂ in both, and no such range is 0.05 eV wide. Within that stretch it comes nearest at 3.17 eV, where ε is −1.0 + 20i across c and 0.95 + 19i along c."]}, "run_times": {"this_property": ["r²SCAN single point with independent-particle optics (8 atoms, 484 k-points, 242-point k-mesh for the optics, 136 bands, k·p interpolation between the k-points): 98 s on 4 vCPUs (AMD EPYC)."]}}